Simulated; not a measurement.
{"formula": "Ca2N", "space_group": "Fd-3m", "property": "orbital make-up of the electronic states", "method": {"name": "r²SCAN, with Löwdin's projections of the states", "program": "our DFT code", "known_error": "In our tests on 61 crystals, our DFT code and VASP agreed within 0.05 eV on a centre and 1 point on a share nine times in ten, but another choice of orbitals often changes a share by 10 to 60% of itself, and typically moves a centre by 0.1 eV, or by 0.3 for an early metal's d and 0.7 for a metal's p."}, "notes": ["Our DFT code projects the states on free atoms' orbitals, made orthogonal by Löwdin's method, and our own script averages over energy, so counts and shares are approximate.", "A shell's centre is the mean energy of the middle 80% of its filled states, over all its element's atoms, and its marks are the means around their 10% and 90% points. Its count includes its share of the bonds, so a formally empty shell has one too.", "What a shell has below the lowest energy that is counted, as in the 2s bands of N, O and F, is left out, so its count can be short.", "Energies are from the Fermi level, and states are counted down to −12 eV. A shell may have gaps between its marks, so its centre is a mean and needn't be a level. Weight in a distant band can pull a mark far out, and the centre too.", "Densities of states are of both spins, and are converged to about 5%, except beside narrow peaks and in dips. Those at the Fermi level are averaged over about 0.1 eV, so beside a steep edge they take in its tail.", "The rest of the states lies in shells that aren't named, such as most elements' outer s, or in no orbital, as between the atoms. Most metals' empty p shells aren't projected on, so their neighbours' counts and shares take in part of that weight.", "The empty d shell of Ca is projected on for the shares, and not for the counts.", "The d shell of Ca is wide enough to take in part of the neighbours' states, so its weight at the Fermi level can be too high."], "caution": "The crystal's structure or ground state is in some doubt; see the notes after the results.", "structure": {"origin_choice": 2, "cell": {"a": 10.34}, "sites": [["Ca", "32e", 0.2348, 0.2348, 0.2348], ["N", "16c", 0, 0, 0]], "relaxed_in": "r²SCAN", "starting_structure": "a guess, made by putting other elements into another crystal's structure, and relaxing or resizing it with learned potentials"}, "values": {"filled_shells": {"N 2p": {"electrons_per_atom": 4.9, "centre_eV": -2.44, "lower_mark_eV": -3.2, "upper_mark_eV": -1.8}}, "states_at_the_fermi_level_per_eV_per_atom": null, "mean_states_per_eV_per_atom_in_ranges_from_the_fermi_level": {"−1.5 to 0 eV": 0.21, "−0.3 to 0 eV": 0.02, "0 to 0.3 eV": 1.11, "0 to 1.5 eV": 0.43}, "shares_at_the_fermi_level_percent": {"Ca 3d": 59, "N 2p": 7, "the rest": 34}, "states_at_the_fermi_level_per_eV_per_atom_of_its_element": null}, "ground_state": {"method": "r²SCAN", "program": "our DFT code", "energy_above_hull_meV_per_atom": 17, "magnetic_order": "none"}, "notes_on_the_results": {"notes": ["No value is given for the states at the Fermi level, since the states vary too steeply with energy there for an average to describe them.", "Within 1.5 eV of the Fermi level the density of states, per eV and atom and averaged over about 0.1 eV, is highest (1.31) at +0.20 eV. It stays above half of that from +0.03 to +0.28 eV. Within 1.5 eV of the Fermi level it is lowest (0.004) at +0.50 eV.", "The remaining notes are on the crystal's structure and ground state.", "The crystal lies 17 meV per atom above another structure of this formula, a measured one (COD 2200084) in space group R-3m.", "The ground state's bands, in r²SCAN, touch or overlap only slightly, and that functional can close a real gap."]}, "run_times": {"this_property": ["Our DFT code, r²SCAN single point with density of states, 2 runs (12 atoms, 6×6×6 k-mesh, 11×11×11 k-mesh for the density of states): 9 to 15 s each on 16 vCPUs.", "Of these, the runs added for the analysis of the shells (methods run: r²SCAN) used 2.4 vCPU-minutes.", "Of these, the runs added for the analysis of the Fermi level (methods run: r²SCAN) used 4.0 vCPU-minutes.", "A calculation may also rest on runs that weren't added for it."]}}